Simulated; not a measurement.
{"formula": "GaTa4Te4S4", "space_group": "F-43m", "property": "phonon-limited electrical resistivity", "method": {"name": "An attempt at harmonic phonons and their coupling to each spin's electrons by linear response in PBEsol, without spin–orbit coupling", "program": "dft", "known_error": "It leaves out magnons and disorder of the spins, and in our tests it gave 0.24 to 0.79 times the measured resistivities of seven magnets that are ordered at 300 K, and Fe's current a polarisation of 21%, against 77% measured in a film (arXiv:2412.20531)."}, "notes": ["It's in PBEsol since we don't run r²SCAN's linear response on magnets."], "caution": "The crystal's structure or ground state is in some doubt; see the notes after the results.", "structure": {"cell": {"a": 10.831}, "sites": [["Ga", "4a", 0, 0, 0], ["Ta", "16e", 0.4035, 0.4035, 0.4035], ["Te", "16e", 0.1357, 0.1357, 0.1357], ["S", "16e", 0.6236, 0.6236, 0.6236]], "relaxed_in": "r²SCAN+rVV10", "starting_structure": "a calculated one, made by putting other elements into a structure from the Materials Project or the Crystallography Open Database and relaxing it with the learned potential PET-OMat"}, "values": {"resistivity_300K_microohm_cm": null}, "ground_state": {"method": "r²SCAN+rVV10", "program": "dft", "energy_above_hull_meV_per_atom": 38, "magnetic_order": "ferromagnetic", "kind_of_order_is_decided_in_this_method": false}, "notes_on_the_results": {"notes": ["No value is given. PBEsol loses its moments, so the response would be of another state than the ground state's. Either state may be the real one.", "The remaining notes are on the crystal's structure and ground state.", "The magnetic order is undecided, since the lowest states are too close to rank with confidence. DFT often gives a metal weak moments that the real one lacks, so this one's may not be real.", "The ground state's Fermi level lies about 0.2 eV above a gap of about 0.6 eV, with 1 electron between them for every 13 atoms.", "Spin–orbit coupling takes the ground state's density of states at the Fermi level from 0.78 to 0.52 per eV per atom. So large a change may come from a sharp peak, and is then unreliable."]}, "run_times": {"this_property": ["PBEsol single point, 3 runs (13 atoms): from 12 s (3×3×3 k-mesh, spin-polarised) to 42 s (7×7×7 k-mesh, spin-polarised) on 4 vCPUs (Intel Xeon), summing to 74 s.", "PBEsol relaxation (13 atoms, 5×5×5 k-mesh, 5 steps): 29 s on 4 vCPUs (Intel Xeon).", "Together these used 6.9 vCPU-minutes."]}}